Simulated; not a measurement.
{"formula": "C2H12B2N2", "space_group": "P2_1/c", "property": "orbital make-up of the electronic states", "method": {"name": "r²SCAN+rVV10, with Löwdin's projections of the states", "program": "our DFT code", "known_error": "In our tests on 61 crystals, our DFT code and VASP agreed within 0.05 eV on a centre and 1 point on a share nine times in ten, but another choice of orbitals often changes a share by 10 to 60% of itself, and typically moves a centre by 0.1 eV, or by 0.3 for an early metal's d and 0.7 for a metal's p."}, "notes": ["Our DFT code projects the states on free atoms' orbitals, made orthogonal by Löwdin's method, and our own script averages over energy, so counts and shares are approximate.", "A shell's centre is the mean energy of the middle 80% of its filled states, over all its element's atoms, and its marks are the means around their 10% and 90% points. Its count includes its share of the bonds, so a formally empty shell has one too.", "What a shell has below the lowest energy that is counted, as in the 2s bands of N, O and F, is left out, so its count can be short.", "Energies are from the valence-band top, and states are counted down to −12 eV. A shell may have gaps between its marks, so its centre is a mean and needn't be a level. Weight in a distant band can pull a mark far out, and the centre too.", "The shares of the highest filled and the lowest empty state are means over any states that are degenerate with them. Those within 0.3 eV can differ, since a flatter band nearby can outweigh that state.", "The remaining notes are on the crystal's structure and ground state.", "In a crystal of molecules, the gap in r²SCAN+rVV10 was typically 35 to 45% narrower than by G₀W₀ in our tests."], "caution": "Some of these results are doubtful; see the notes after them.", "values": {"filled_shells": {"C 2p": {"electrons_per_atom": 3.1, "centre_eV": -3.3, "lower_mark_eV": -7.0, "upper_mark_eV": -0.6}, "H 1s": {"electrons_per_atom": 0.8, "centre_eV": -3.73, "lower_mark_eV": -9.4, "upper_mark_eV": -0.5}, "B 2p": {"electrons_per_atom": 2.3, "centre_eV": -1.72, "lower_mark_eV": -6.6, "upper_mark_eV": -0.3}, "N 2p": {"electrons_per_atom": 4.0, "centre_eV": -5.76, "lower_mark_eV": -9.1, "upper_mark_eV": -1.8}}, "shares_within_0.3_eV_of_the_valence_band_top_percent": {"H 1s": 35, "B 2p": 32, "C 2p": 23, "N 2p": 9, "the rest": 1}, "shares_within_0.3_eV_of_the_conduction_band_bottom_percent": {"H 1s": 34, "B 2p": 15, "C 2p": 9, "N 2p": 2, "the rest": 41}, "shares_of_the_highest_filled_state_percent": {"H 1s": 36, "B 2p": 31, "C 2p": 23, "N 2p": 9, "the rest": 1}, "shares_of_the_lowest_empty_state_percent": {"H 1s": 35, "B 2p": 14, "C 2p": 8, "N 2p": 3, "the rest": 40}}, "structure": {"cell": {"a": 4.498, "b": 6.703, "c": 9.601, "beta": 117.6}, "sites": [["C", "4e", 0.0547, 0.2176, 0.0474], ["H", "4e", 0.0354, 0.6413, 0.9289], ["H", "4e", 0.1766, 0.7282, 0.1934], ["H", "4e", 0.2111, 0.5187, 0.3422], ["H", "4e", 0.2697, 0.0836, 0.3033], ["H", "4e", 0.2995, 0.2472, 0.0529], ["H", "4e", 0.4117, 0.6494, 0.6346], ["B", "4e", 0.0679, 0.0458, 0.1676], ["N", "4e", 0.1723, 0.66, 0.6201]], "relaxed_in": "r²SCAN+rVV10", "starting_structure": "a measured one from the Crystallography Open Database"}, "ground_state": {"method": "r²SCAN+rVV10", "program": "our DFT code", "energy_above_hull_meV_per_atom": 205, "magnetic_order": "none"}, "notes_on_the_results": {"notes": ["The rest of the states lies in shells that aren't named, such as most elements' outer s, or in no orbital, as between the atoms. At the conduction-band bottom it is so large that the named shells are a poor description.", "The remaining notes are on the crystal's structure and ground state.", "Its volume ends 6% smaller than in the measured structure from which it began. The calculation leaves out thermal and zero-point expansion."]}, "run_times": {"this_property": ["Our DFT code, r²SCAN+rVV10 single point with density of states (36 atoms, 72 k-points, 819-point k-mesh for the density of states): 29 s on 16 vCPUs (AMD EPYC)."]}}